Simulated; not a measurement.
{"formula": "Li2TeO4", "space_group": "P4_122", "property": "elastic stiffness", "method": {"name": "r²SCAN, from the stresses under strains of about 1% with the atoms relaxed, at 0 K", "program": "dft", "known_error": "In our tests of r²SCAN on semiconductors and insulators without moments, the bulk modulus was typically 6% from the measured one (167 crystals), and the shear modulus 4%, mostly too high (57)."}, "notes": ["The constants are the independent ones, in Voigt's notation, with x along a and y in the plane of a and b.", "The first three moduli are a polycrystal's, as Hill's means of Reuss's and Voigt's bounds, and they give the sound speeds and the Debye temperature. The hydrostatic bulk modulus is a single crystal's, in the limit of zero pressure. The minimum conductivity is Cahill's estimate of what vibrations alone would carry in the same solid fully disordered, at high temperature, and isn't the crystal's.", "An elastically stable crystal can still have unstable vibrations.", "The values leave out spin–orbit coupling.", "The remaining notes are on the crystal's structure and ground state.", "The gap in r²SCAN is typically 20 to 30% too narrow, by our tests."], "values": {"bulk_modulus_GPa": 75.1, "shear_modulus_GPa": 46.0, "young_modulus_GPa": 115, "poisson_ratio": 0.25, "elastically_stable": true, "elastic_constants_GPa": {"C11": 140, "C12": 37.6, "C13": 52.4, "C33": 112, "C44": 60.6, "C66": 34.5}, "density_g_per_cm3": 4.51, "hydrostatic_bulk_modulus_GPa": 75.0, "bulk_modulus_bounds_GPa": [75.0, 75.2], "shear_modulus_bounds_GPa": [44.3, 47.8], "universal_anisotropy_index": 0.4, "bulk_over_shear_modulus": 1.63, "young_moduli_along_x_y_z_GPa": [114, 114, 81.4], "linear_compressibilities_along_x_y_z_per_TPa": [4.15, 4.15, 5.03], "longitudinal_sound_speed_km_per_s": 5.5, "transverse_sound_speed_km_per_s": 3.2, "mean_sound_speed_km_per_s": 3.55, "debye_temperature_K": 477, "minimum_lattice_thermal_conductivity_W_per_m_K": 1.4}, "measured": ["Measured: density 4.48 g/cm³ (tetragonal, distorted inverse spinel, measured density)."], "structure": {"cell": {"a": 6.036, "c": 8.305}, "sites": [["Li", "4a", 0, 0.2076, 0], ["Li", "4c", 0.2455, 0.2455, 0.375], ["Te", "4b", 0.5, 0.2299, 0], ["O", "8d", 0.0309, 0.2683, 0.7446], ["O", "8d", 0.2751, 0.4808, 0.9841]], "relaxed_in": "r²SCAN", "starting_structure": "a calculated one from the Materials Project"}, "ground_state": {"method": "r²SCAN", "program": "dft", "energy_above_hull_meV_per_atom": 0, "magnetic_order": "none"}, "run_times": {"this_property": ["r²SCAN relaxation in a fixed cell for the elastic constants, 5 runs (28 atoms, 64 k-points): from 11 s (1 step) to 34 s (6 steps) on 16 vCPUs (AMD EPYC), summing to 2.4 min."]}}